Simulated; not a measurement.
{"what": "Modifying a surface, as before an etch: added N, on bare Cu(100)", "coverage": "8 N atoms in the cell, which is 7.9 per nm², or 1/2 for each (1×1) cell of the unreconstructed face", "series": "The coverage changes, through 1, 4, 8, 12 and 16 in the cell.", "method": "Plane-wave PAW DFT in our DFT code, with a smooth cutoff centred on 570 eV, a Γ-centred 3×3 mesh, a dipole correction, and Gaussian smearing of 0.2 eV, extrapolated to zero. Slabs and gases were relaxed in r²SCAN+rVV10. RPBE and rev-vdW-DF2 are single points on the r²SCAN+rVV10 structures and lattice, and of those only rev-vdW-DF2 has dispersion. The cell keeps the untreated lattice, so a modified layer can be strained. Energies have no zero-point, thermal or spin–orbit terms, and none is a barrier. Each slab's energy had a search for lower electronic states, spin-polarised ones included. Each gas is the lowest of a few shapes, in each functional's own lowest spin, which needn't be the measured ground state.", "starting_surface": "Cu₈₀, over 101.4 Å². The slab was cut from the bulk crystal, with 5 atomic layers. The lowest 2 are held at the bulk's places.", "search": "Basin hopping with short anneals, on the learned potentials PET-MAD-XS and PET-MAD-S (1.6), which have no spin, tried 12,794 structures, with the added atoms on the surface, in its bonds and beneath it. The lowest structures on like materials, at a lower coverage (repeated at other sites) and with other added elements were also tried here, first on a learned potential. The surface's own atoms could move, but none was added or lost. A structure didn't count if a molecule had come off, if two like added atoms had bonded, if one lay among the held atoms, or if it stood over 6 Å above the starting top. DFT calculated 11 of them and relaxed 3, with PET-MAD-S choosing the optimiser's steps. DFT ranked them without spin, apart from the few that had a search for lower states, and then tried 2 of the others again with spin. The lowest in this cell needn't be the real surface's form, nor one that it can reach.", "known_errors": "This kind's check against measurements passed for structures, and missed for energies and levels. In r²SCAN+rVV10, 25 bond lengths of adatoms on metals, Si and Ge were off by a mean 1.3% (0.03 Å), and the commonest site was right in all 30 layers, though for I on Ni(100) the lowest structure was a rebuilt one, and not the measured overlayer. It overbound H, O, Cl and I on metals by a mean 12% of the bond to the free atom (0.41 eV in 14 cases, against a mark of 8%), and by 28% in the four with a halogen. On those 14, rev-vdW-DF2 erred by 12% and RPBE by 5%. They take the lowest calculated coverage, which can be below the measured one. In r²SCAN+rVV10, eight changes of a work function, ionisation energy or electron affinity were off by a mean 38% (0.51 eV, against a mark of 25%), and 11 of 12 measured signs were right. The largest error was 87% (2.6 eV), for O on diamond, where the search found a rebuilt layer that the real surface needn't have. Against nine measured enthalpies of reactions among main-group gases, the bare electronic energies were off by a mean 2% (0.16 eV) in r²SCAN+rVV10, 8% in RPBE, 5% in rev-vdW-DF2 and 2% in HSE06. Against four of tungsten's fluorides, which also lack spin–orbit coupling, r²SCAN+rVV10 overbound by a mean 7% (0.9 eV). Removal energies haven't been checked against measurements, and aren't etch rates. They can jump by several eV between coverages, with how well the hole heals. Of about 1,600 whose remaining atoms another calculation also reached, a fifth were over 10% lower with the rest in its lowest known form. RPBE's removal energies can be far below the others'. In one test each on Si, TiN and HfO₂, relaxing the slabs in RPBE at its own volume raised them by 1, 5 and 19% (up to 0.65 eV), which closed under a fifth of that difference. A second search, twice as hard and from another seed, ended over 0.05 eV a cell above or below the first in 3 of 78 plain overlayers, and in 33 of 76 rebuilt layers. Those 33 differed by a median 3% of the mean reaction energy (0.04 eV), and four by over 10%. On the same structures and one k-point, VASP differed from our DFT code by a mean 0.7% in both 173 reaction energies (0.01 eV) and 100 removal energies (0.03 eV).", "lowest_structure_in_r²SCAN+rVV10": "The added atoms lie on the surface, and break none of its back bonds.", "reaction_energies_eV (negative is downhill)": [{"reaction": "1/2 N₂(g) → N(surface)", "mean_from_the_starting_surface": {"r²SCAN+rVV10": 0.05, "RPBE": 0.91, "rev-vdW-DF2": 0.36}, "methods_on_its_sign": "they agree", "mean_from_4_to_8_in_the_cell": {"r²SCAN+rVV10": 0.04, "RPBE": 0.98, "rev-vdW-DF2": 0.38}}, {"reaction": "N(g) → N(surface)", "mean_from_the_starting_surface": {"r²SCAN+rVV10": -4.74, "RPBE": -4.14, "rev-vdW-DF2": -4.8}, "methods_on_its_sign": "they agree"}, {"reaction": "NH₃(g) → N(surface) + 3/2 H₂(g)", "mean_from_the_starting_surface": {"r²SCAN+rVV10": 1.05, "RPBE": 1.72, "rev-vdW-DF2": 1.2}, "methods_on_its_sign": "they agree"}], "taking_off_an_atom": {"about": "The energy to take one atom of the surface into the gas, alone or with ligands from within 5 Å. PET-MAD-S ranked up to 12 unlike atoms that have enough within that reach, mostly with only their own and the nearest others, and DFT relaxed what the easiest of those left behind. That had no further search, so each value is an upper bound on its reaction's energy in this cell. A lone atom was taken from a modified site. Bonds and moves are net changes, since a like atom can drop into the hole. Only these products were tried.", "from_this_surface": [{"leaves_as": "Cu(g)", "its_unpaired_electrons_in_r²SCAN+rVV10": 1, "energy_eV": {"r²SCAN+rVV10": 4.71, "RPBE": 3.24, "rev-vdW-DF2": 3.98}, "methods_on_the_sign": "they agree", "bonds_cut": {"Cu–Cu": 8, "Cu–N": 2}, "net_bonds_gained_by_the_rest": {"Cu–N": 1}, "atoms_tried": 1, "largest_move_of_the_rest_Å": 0.47}], "from_the_starting_surface": [{"leaves_as": "Cu(g)", "its_unpaired_electrons_in_r²SCAN+rVV10": 1, "energy_eV": {"r²SCAN+rVV10": 4.73, "RPBE": 3.5, "rev-vdW-DF2": 4.13}, "methods_on_the_sign": "they agree", "bonds_cut": {"Cu–Cu": 8}, "atoms_tried": 1, "largest_move_of_the_rest_Å": 0.03}]}, "the_modified_layer": {"about": "All in r²SCAN+rVV10, as means over each group. For the surface's own atoms, two numbers are the values before and after the modification. Bonds are judged by distance. A back bond joins two of the starting surface's atoms, other than H and terminal groups, and counts as broken once it's 25% longer or another atom has gone into it. ICOHP (more negative for a stronger covalent bond, and not a bond energy) and the bond order ICOBI come from our DFT code's own, still provisional projection, and compare only between bonds of the same elements. Bader's charges are left out where their basins are in doubt. Löwdin's depend on the projection, and show only trends.", "added_atoms": [{"atoms": "4 N, bonded to 4 Cu", "height_over_those_Å": 0.38, "Bader_charge_e": -1.21, "Löwdin_charge_e": -1.24, "N–Cu": {"length_Å": 1.802, "ICOHP_eV": -3.46, "ICOBI": 0.41}}, {"atoms": "4 N, bonded to 5 Cu", "height_over_those_Å": 0.42, "Bader_charge_e": -1.27, "Löwdin_charge_e": -1.29, "N–Cu": {"length_Å": 1.84, "range_Å": [1.8, 2.0], "ICOHP_eV": -3.1, "ICOBI": 0.36}}], "lowest_and_highest_added_atom_over_the_starting_top_Å": [0.24, 0.6], "mean_distance_to_the_nearest_like_added_atom_Å": {"N": 3.58}, "the_surface's_atoms": [{"atoms": "4 Cu, bonded to 1 N of the added atoms", "rise_Å": -0.03, "Bader_charge_e": [0.02, 0.19], "change_of_Löwdin_charge_e": 0.17, "back_bonds_an_atom": {"before": 12.0, "kept": 12.0}, "kept_back_bonds": {"to": "Cu", "length_Å": [2.508, 2.565], "ICOHP_eV": [-0.8, -0.68], "ICOBI": [0.103, 0.09]}}, {"atoms": "16 Cu, bonded to 2 N of the added atoms", "rise_Å": 0.22, "Bader_charge_e": [-0.02, 0.53], "change_of_Löwdin_charge_e": 0.53, "back_bonds_an_atom": {"before": 8.0, "kept": 8.0}, "kept_back_bonds": {"to": "Cu", "length_Å": [2.499, 2.577], "ICOHP_eV": [-0.91, -0.51], "ICOBI": [0.129, 0.066]}}], "broken_back_bonds_in_the_cell": 0}, "levels_eV": {"work_function_before_and_after": {"r²SCAN+rVV10": [4.59, 4.75], "RPBE": [4.34, 4.43], "rev-vdW-DF2": [4.76, 4.9]}, "its_change": {"r²SCAN+rVV10": 0.15, "RPBE": 0.09, "rev-vdW-DF2": 0.14}}, "other_structures": {"others_that_r²SCAN+rVV10_relaxed_to_within_0.01_to_0.2_eV_a_cell": 1, "some_with_other_sites_or_bonds (which needn't be the next lowest)": [{"r²SCAN+rVV10_energy_above_this_one_eV_a_cell": 0.01, "added_atoms": "8 N bonded to 5 Cu. Broken bonds of the surface's own: 0."}, {"r²SCAN+rVV10_energy_above_this_one_eV_a_cell": 1.37, "added_atoms": "4 N bonded to 4 Cu; 3 N bonded to 5 Cu; 1 N bonded to 6 Cu, with at least one of those over 0.6 Å above it. Broken bonds of the surface's own: 0."}]}, "structure": {"about": "Relaxed in r²SCAN+rVV10, in Cartesian Å, and without its 32 deepest atoms.", "cell": [[10.07, 0.0, 0.0], [0.0, 10.07, 0.0], [0.0, 0.0, 27.0]], "added": ["N 5.04 2.52 9.69", "N 10.07 7.55 9.69", "N 5.04 7.55 9.68", "N 10.07 2.52 9.68", "N 2.52 10.07 9.33", "N 7.55 5.03 9.33", "N 2.52 5.03 9.33", "N 7.55 10.07 9.33"], "others": ["Cu 1.25 8.80 9.31", "Cu 3.79 1.27 9.31", "Cu 6.28 3.76 9.31", "Cu 8.82 6.31 9.31", "Cu 3.79 6.31 9.31", "Cu 6.28 8.80 9.31", "Cu 1.25 3.76 9.30", "Cu 8.82 1.27 9.30", "Cu 6.28 1.27 9.30", "Cu 3.79 3.76 9.30", "Cu 8.82 8.80 9.30", "Cu 1.25 6.31 9.30", "Cu 8.82 3.76 9.30", "Cu 1.25 1.27 9.30", "Cu 6.28 6.31 9.30", "Cu 3.79 8.80 9.30", "Cu 5.04 5.03 7.37", "Cu 7.55 7.55 7.37", "Cu 5.04 0.00 7.37", "Cu 7.55 2.52 7.37", "Cu 2.52 2.52 7.37", "Cu 10.07 5.04 7.37", "Cu 2.52 7.55 7.37", "Cu 0.00 10.07 7.37", "Cu 10.07 7.55 7.36", "Cu 10.07 2.52 7.36", "Cu 5.04 7.55 7.36", "Cu 5.04 2.52 7.36", "Cu 7.55 5.04 7.32", "Cu 2.52 10.07 7.32", "Cu 7.55 0.00 7.32", "Cu 2.52 5.04 7.32", "Cu 6.29 6.30 5.57", "Cu 1.26 1.26 5.57", "Cu 3.78 3.77 5.57", "Cu 3.78 8.81 5.57", "Cu 6.29 1.26 5.57", "Cu 8.81 3.77 5.57", "Cu 1.26 6.30 5.57", "Cu 8.81 8.81 5.57", "Cu 3.78 6.30 5.57", "Cu 1.26 3.77 5.57", "Cu 8.81 1.26 5.57", "Cu 6.29 3.77 5.57", "Cu 3.78 1.26 5.57", "Cu 6.29 8.81 5.57", "Cu 8.81 6.30 5.57", "Cu 1.26 8.81 5.57"]}, "run_times": ["r²SCAN+rVV10 relaxation of the starting surface in our DFT code, with other functionals' single points (80 atoms): 1,246 s on 16 vCPUs (AMD EPYC).", "r²SCAN+rVV10 relaxations of a gas in our DFT code, with other functionals' single points, 5 runs (1 to 4 atoms): 29 to 352 s each on 8 vCPUs (AMD EPYC, Intel Xeon).", "relaxations with the treatment undone, on the learned potential PET-MAD-S (1.6): 19 s on 32 vCPUs (AMD EPYC 9755).", "r²SCAN+rVV10 relaxations of the surfaces that products leave behind, in our DFT code, with other functionals' single points, 2 runs (79 to 87 atoms): 640 to 1,212 s each on 32 vCPUs (AMD EPYC).", "basin hopping on the learned potentials PET-MAD-XS and PET-MAD-S (1.6), 2 runs (88 atoms): 1,020 to 1,354 s each on 16 vCPUs (AMD EPYC).", "r²SCAN+rVV10 relaxations of a coverage's candidates in our DFT code, with other functionals' single points, 3 runs (88 atoms): 1,430 to 5,735 s each on 32 vCPUs (AMD EPYC 9755, Intel Xeon).", "relaxations with a learned potential, and not DFT, 3 runs (88 atoms): 1 s each on one shared H100."]}